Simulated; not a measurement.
{"formula": "ZnGa2O4", "space_group": "Fd-3m", "property": "a first look at the mean thermal expansion and, from orthorhombic up, each axis's", "method": {"name": "quasi-harmonic phonons in a learned potential, starting from the crystal as relaxed in r²SCAN", "program": "the learned potential PET-OMAD", "settings": {"potential": "PET-OMAD"}, "run_in": "PET-OMAD", "by_quantity": ["bulk modulus: PET-OMAD, Reuss's bound at 300 K, on a structure that the potential relaxed and DFT didn't", "Grüneisen parameter, linear thermal expansion: PET-OMAD, quasi-harmonic to first order, on a structure that the potential relaxed and DFT didn't, at 300 K", "heat capacity: PET-OMAD, quasi-harmonic to first order, at constant pressure, on a structure that the potential relaxed and DFT didn't, at 300 K", "mean linear thermal expansion: PET-OMAD, quasi-harmonic to first order, on a structure that the potential relaxed and DFT didn't"], "in_general": "The potential, not DFT, relaxes the crystal, whose phonons are calculated with it pulled and pushed. Grüneisen's relation gives the expansion, at the volume of 0 K. A potential's phonons can change erratically with strain. Which axis expands most is often wrong. The potential gives the forces and stresses. Our own scripts relax the crystal and take its compliance and force constants by finite differences, phonopy interpolates those, and the scripts sum over the modes.", "caveats": ["This first-order formula was chosen here over the full quasi-harmonic one because it matched measured expansions better, and this crystal may have been among those compared."]}, "structure": {"origin_choice": 2, "cell": {"a": 8.328}, "sites": [["Zn", "8a", 0.125, 0.125, 0.125], ["Ga", "16d", 0.5, 0.5, 0.5], ["O", "32e", 0.2616, 0.2616, 0.2616]], "relaxed_in": "r²SCAN", "starting_structure": "a calculated one from the Materials Project"}, "values": {"mean_linear_thermal_expansion_at_300_K_by_a_learned_potential_in_10⁻⁶/K": 7.2, "mean_linear_thermal_expansion_from_300_to_1000_K_by_a_learned_potential_in_10⁻⁶/K": 8.9, "mean_Grüneisen_parameter_at_300_K_by_a_learned_potential": 1.23, "thermal_pressure_coefficient_at_300_K_by_a_learned_potential_in_MPa/K": 3.76, "Reuss_bulk_modulus_at_300_K_by_a_learned_potential_in_GPa": "171.6 (and 179.9 at 0 K without vibrations)", "heat_capacity_at_constant_pressure_at_300_K_by_a_learned_potential_in_J/(K·mol_of_atoms)": 19.4, "thermal_expansion_along_a_at_300_K_by_a_learned_potential_in_10⁻⁶/K": 7.2, "thermal_expansion_along_b_at_300_K_by_a_learned_potential_in_10⁻⁶/K": 7.2, "thermal_expansion_along_c_at_300_K_by_a_learned_potential_in_10⁻⁶/K": 7.2}, "notes_on_the_results": {"notes": ["Thermal expansion, quasi-harmonic to first order, in the learned potential PET-OMAD, which learned PBEsol. The potential itself relaxed the crystal, to 10.38 Å³ per atom, and every value here is for that structure, which DFT didn't relax. The phonons are on a dense mesh, with the crystal pulled and pushed a little. It leaves out electrons, spins, defects, melting and other changes of phase, and any anharmonicity beyond the modes' shift with strain.", "At 300 K the mean linear coefficient is 7.2 × 10⁻⁶/K. The mean coefficient is 2.0 at 100 K, 5.3 at 200 K, 8.1 at 400 K, 8.7 at 500 K, 9.2 at 700 K, 9.4 at 1000 K and 9.5 at 1300 K, and averages 8.9 from 300 to 1000 K. The modes and the stiffness are kept as at 0 K, so a real crystal's coefficient usually rises further when hot.", "At 300 K the coefficient is the mean Grüneisen parameter, 1.23, times the heat capacity, 3.06 J/(K cm³), over three times the bulk modulus, 173.9 GPa by Reuss's bound, all at the volume that zero-point motion gives at 0 K. The first two multiply to the thermal pressure coefficient, by which the pressure rises at fixed volume: 3.76 MPa/K.", "The lowest third of the modes, at 161 cm⁻¹ on average and with 54% of their kinetic energy on Ga, have a Grüneisen parameter of 0.85, and add 2.0 × 10⁻⁶/K to the mean coefficient. For the middle third (68% on O, and so perhaps on both sides of a gap in the spectrum) those are 1.48 and 2.9, and for the highest (546 cm⁻¹, 94% on O) 1.50 and 2.2.", "Zero-point motion changes the static crystal's volume by +0.81%, and warming to 300 K by a further +0.32%. That takes the bulk modulus from the static crystal's 179.9 GPa to 171.6. The heat capacity at 300 K is 19.3 J/(K·mol of atoms) at constant volume, and 19.4 at constant pressure."]}, "run_times": {"this_calculation": ["The learned potential PET-OMAD, relaxation (14 atoms): 9 s on 4 vCPUs (AMD EPYC).", "The learned potential PET-OMAD, relaxation, and quasi-harmonic phonons in supercells (14-atom unit cell): 64 s on 4 vCPUs (AMD EPYC).", "Together these used 4.9 vCPU-minutes."]}}